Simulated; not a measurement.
{"material": "amorphous Ge₃₇Se₆₃", "family": "infrared chalcogenide glasses", "design": {"base": "Se", "second": "Ge", "second_percent": 37, "third": null, "third_percent": 0, "fourth": null, "fourth_percent": 0}, "nominal_atomic_percent": {"Ge": 37.0, "Se": 63.0}, "method": "One cell of this glass, which learned potentials quenched from the melt and DFT then relaxed. One cell's values scatter about the glass's. The melts were cooled under a load, which was chosen to bring six trial glasses near their measured densities. So fast a quench leaves more disorder than a real glass has, and the composition may really crystallise or unmix. VASP then calculated the cells in r²SCAN+rVV10 at one k-point, without spin. A cell counts as relaxed if no force is over 0.15 eV/Å. A learned potential proposes how the ions follow a strain or a field, and directions in which it slides are pinned. That can leave one cell's modulus a fifth too high. The moduli are Voigt's averages, an upper bound. Neighbours are counted within 0.4 Å of the sum of their covalent radii but not across four-membered rings, and their means are over the atoms. The mean bond length averages each kind of bond's median. The formation energy is from the elements' crystals and molecules, whose runs had their own cutoff and k-meshes, with no correction. The electrons' responses are plain r²SCAN's. The spectrum is of independent electrons on a finer mesh, with the empty bands raised by HSE06's shift. Tauc's line is fitted where α is 100,000 to 400,000 per cm. The index is at 1550 nm, from that spectrum alone. The index leaves out the defects' absorption, below the Tauc gap or under 0.25 eV in r²SCAN. A nearly gapless cell's index can be a fifth from the others'.", "check_against_measurements": {"summary": "Against measurements on chalcogenide films and glasses, this method's mean error, and its root-mean-square error in a change, were: density 3% low and 4% (32 cases, and 1 with no value); Young's modulus 14% low and 20% (32 cases); index 7% high and 11% (18 cases); dielectric constant κ 4% high and 24% (8 cases, and 2 with no value); Tauc gap 22% low and 29% (27 cases). Over amorphous materials of all sorts, they were 1% high and 2% for 50 bond lengths, and 1% high and 13% for 53 coordination numbers. Between like materials the Tauc gap did no better than predicting no change. There were too few cases to judge dielectric constant κ. No formation energy or thermal conductivity was compared.", "properties": {"density": {"bar": "met", "least_change_taken_as_resolved": "10%"}, "Young's modulus": {"bar": "missed, with an error in a change of 20%, against a bar of 13% and 44% for predicting no change", "least_change_taken_as_resolved": "22%"}, "refractive index": {"bar": "missed, with an error in a change of 11%, against a bar of 3.5% and 22% for predicting no change", "least_change_taken_as_resolved": "13%"}, "mean bond length": {"bar": "missed, with an error in a change of 2.7% among films, against a bar of 2% and 22% for predicting no change", "least_change_taken_as_resolved": "4%"}, "mean coordination number": {"bar": "missed, with an error in a change of 13% (15% among films), against a bar of 10% and 69% for predicting no change", "least_change_taken_as_resolved": "17%"}}, "failed": {"Tauc gap, between like materials": "an error in a change of 29%, against a bar of 9% and 24% for predicting no change"}}, "atoms_in_the_cell": {"Ge": 37, "Se": 63}, "density_g_per_cm3": 4.385, "youngs_modulus_gpa": 19.721, "mean_coordination": 2.72, "mean_bond_length_angstrom": 2.395, "formation_energy_ev_per_atom": -0.186, "static_dielectric_constant": 11.63, "refractive_index": 2.712, "tauc_gap_ev": 1.225, "bulk_modulus_gpa": 15.224, "shear_modulus_gpa": 7.679, "electronic_dielectric_constant": 6.987, "hse06_gap_between_levels_at_gamma_ev": 1.244, "failures": [], "structure_from_the_learned_potential": {"cubic_cell_side_angstrom": 14.178, "positions_angstrom": {"Ge": [[14.144, 10.66, 1.424], [0.561, 6.981, 2.056], [3.156, 0.917, 5.037], [7.683, 8.336, 13.541], [2.239, 11.543, 12.91], [13.115, 4.641, 3.157], [10.201, 10.6, 9.601], [0.715, 6.051, 8.074], [13.999, 13.804, 12.165], [5.212, 11.178, 7.216], [9.702, 5.597, 3.252], [6.3, 9.557, 4.274], [2.467, 8.204, 14.128], [10.948, 12.0, 3.062], [6.04, 1.83, 0.887], [7.615, 4.018, 2.937], [12.11, 2.641, 13.366], [11.203, 4.948, 10.532], [2.178, 9.135, 7.73], [2.932, 0.672, 13.686], [5.175, 2.799, 11.777], [5.024, 5.628, 13.835], [1.983, 12.496, 7.226], [3.522, 4.701, 9.706], [14.09, 13.019, 4.076], [8.203, 4.909, 6.449], [5.581, 7.423, 7.1], [12.777, 8.393, 9.064], [12.333, 11.114, 6.673], [7.573, 10.809, 1.828], [6.147, 1.56, 6.571], [11.432, 5.646, 14.168], [9.383, 1.842, 8.344], [10.367, 8.283, 12.165], [1.415, 4.08, 5.834], [12.811, 1.67, 10.145], [7.71, 13.288, 8.738]], "Se": [[7.933, 7.256, 6.705], [4.267, 0.347, 1.476], [8.282, 8.917, 3.099], [10.045, 4.011, 12.911], [2.461, 0.66, 7.296], [11.137, 3.815, 2.135], [11.685, 0.343, 11.882], [14.168, 8.47, 0.122], [4.729, 7.897, 4.908], [3.105, 2.898, 12.962], [1.629, 6.43, 5.873], [12.04, 14.058, 3.516], [10.341, 8.6, 8.481], [5.336, 13.226, 8.509], [0.669, 4.683, 1.51], [0.206, 10.649, 3.783], [7.218, 10.845, 6.043], [1.402, 3.74, 8.258], [5.847, 7.587, 0.663], [10.934, 10.544, 11.866], [3.401, 9.552, 12.426], [3.273, 3.262, 4.682], [1.705, 7.461, 9.639], [11.503, 12.287, 8.6], [8.202, 7.766, 11.283], [6.105, 5.023, 11.846], [14.153, 11.435, 12.159], [10.684, 10.605, 4.986], [0.693, 0.505, 10.133], [12.558, 6.064, 8.124], [3.482, 13.311, 11.952], [8.65, 0.66, 10.268], [8.175, 3.847, 8.586], [13.867, 13.076, 6.457], [7.567, 10.689, 13.645], [0.566, 0.682, 14.155], [4.672, 2.378, 9.579], [6.738, 1.4, 12.854], [8.803, 12.764, 2.383], [13.502, 3.254, 5.051], [2.096, 11.651, 1.079], [6.491, 3.865, 5.11], [5.338, 10.957, 2.615], [13.647, 9.193, 6.764], [1.622, 0.239, 3.311], [5.367, 0.206, 4.66], [2.703, 5.997, 13.301], [11.76, 2.001, 8.042], [5.048, 5.27, 7.853], [12.906, 7.02, 3.535], [2.694, 8.05, 2.345], [11.925, 11.308, 0.931], [4.905, 9.203, 8.611], [7.895, 11.133, 9.634], [3.357, 11.373, 5.661], [7.984, 1.752, 2.213], [5.328, 4.093, 1.566], [12.219, 6.904, 11.737], [9.891, 7.822, 0.332], [13.327, 3.716, 11.29], [8.521, 0.259, 6.662], [10.227, 4.476, 5.405], [1.862, 11.237, 9.151]]}}, "structure_relaxed_by_dft": {"cubic_cell_side_angstrom": 14.263, "positions_angstrom": {"Ge": [[14.152, 10.817, 1.504], [0.493, 7.085, 1.949], [3.263, 0.878, 5.132], [7.688, 8.187, 13.639], [2.142, 11.754, 13.007], [13.231, 4.647, 3.093], [10.165, 10.502, 9.888], [0.786, 6.028, 8.125], [14.043, 14.077, 12.231], [5.276, 11.268, 7.251], [9.75, 5.566, 3.32], [6.291, 9.515, 4.322], [2.168, 8.258, 13.907], [11.018, 12.099, 3.225], [6.182, 1.976, 0.962], [7.807, 3.87, 3.095], [12.175, 2.762, 13.321], [11.355, 5.081, 10.46], [2.287, 9.159, 7.765], [2.967, 0.79, 13.765], [5.267, 2.877, 11.835], [4.48, 5.553, 13.924], [2.07, 12.543, 7.332], [3.732, 4.767, 9.898], [14.205, 13.066, 4.242], [8.266, 5.0, 6.591], [5.555, 7.441, 7.116], [12.908, 8.471, 9.264], [12.431, 11.158, 6.888], [7.712, 10.668, 1.899], [6.335, 1.659, 6.569], [11.453, 5.514, 0.018], [9.319, 1.891, 8.259], [10.514, 8.161, 12.375], [1.406, 4.056, 5.847], [12.815, 1.747, 10.066], [8.163, 12.847, 8.375]], "Se": [[7.909, 7.346, 6.787], [4.313, 0.487, 1.458], [8.286, 8.772, 3.224], [10.063, 3.991, 12.889], [2.613, 0.592, 7.405], [11.197, 3.772, 2.22], [11.711, 0.522, 11.908], [14.024, 8.703, 0.16], [4.652, 7.924, 4.935], [3.13, 2.966, 12.949], [1.566, 6.414, 5.868], [12.193, 14.137, 3.595], [10.438, 8.517, 8.714], [5.612, 13.14, 8.573], [0.604, 4.811, 1.329], [0.185, 10.693, 3.862], [7.251, 10.852, 6.036], [1.339, 3.69, 8.227], [5.678, 7.668, 0.386], [11.198, 10.379, 12.058], [3.223, 9.748, 12.416], [3.312, 3.226, 4.762], [1.788, 7.502, 9.636], [11.529, 12.209, 8.832], [8.403, 7.574, 11.443], [5.781, 5.211, 11.789], [14.148, 11.709, 12.247], [10.78, 10.749, 5.172], [0.605, 0.55, 10.128], [12.694, 6.147, 8.255], [3.415, 13.488, 12.012], [8.688, 0.479, 9.996], [8.306, 3.996, 8.744], [13.962, 13.125, 6.629], [7.938, 10.57, 13.82], [0.584, 0.834, 14.227], [4.762, 2.398, 9.644], [6.864, 1.568, 12.973], [8.812, 12.692, 2.592], [13.608, 3.233, 4.953], [1.998, 11.832, 1.101], [6.569, 4.025, 5.19], [5.446, 10.926, 2.6], [13.738, 9.247, 6.886], [1.685, 0.159, 3.453], [5.472, 0.306, 4.621], [2.052, 6.229, 12.886], [11.76, 2.136, 8.018], [4.935, 5.297, 7.778], [13.028, 7.025, 3.546], [2.675, 8.073, 2.015], [11.888, 11.381, 1.09], [4.915, 9.242, 8.613], [7.987, 11.188, 10.229], [3.381, 11.431, 5.707], [8.118, 1.604, 2.29], [5.815, 4.207, 1.698], [12.413, 6.864, 11.884], [9.934, 7.629, 0.436], [13.434, 3.758, 11.205], [8.725, 1.049, 6.141], [10.373, 4.836, 5.603], [1.922, 11.228, 9.227]]}}, "run_times": ["melt and quench on a learned NEP in LAMMPS, and an anneal on PET-MAD-S 1.6, 6 runs (100 atoms): 695 to 2,226 s each on 4 vCPUs (AMD EPYC, Intel Xeon).", "r²SCAN+rVV10 relaxation in VASP, 6 runs (100 atoms): 314 to 1,450 s each on 16 vCPUs (AMD EPYC, Intel Xeon).", "r²SCAN response to a field in VASP, 4 runs (100 atoms): 1,008 to 1,135 s each on 16 vCPUs (Intel Xeon).", "r²SCAN+rVV10 force constants in VASP, 4 runs (100 atoms): 441 to 494 s each on 16 vCPUs (AMD EPYC, Intel Xeon).", "r²SCAN+rVV10 elastic constants in VASP, 6 runs (100 atoms): 695 to 1,020 s each on 16 vCPUs (AMD EPYC, Intel Xeon).", "HSE06 levels in VASP, 4 runs (100 atoms): 159 to 249 s each on 16 vCPUs (AMD EPYC, Intel Xeon).", "r²SCAN optical spectrum in VASP, 4 runs (100 atoms): 367 to 663 s each on 16 vCPUs (AMD EPYC, Intel Xeon)."]}